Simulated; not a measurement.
{"formula": "Al2SnS4", "space_group": "Cccm", "property": "Mössbauer parameters", "of": {"nucleus": "119Sn"}, "method": {"name": "r²SCAN", "program": "dft", "known_error": "In our tests its isomer shifts missed 27 measured ones by 0.12 mm/s on average, and its splittings were typically a quarter off, and too large for tin(II)."}, "notes": ["The parameters are for atoms at rest. Velocities are for the γ ray of 23.87 keV. The splitting has the sign of eQVzz, for the excited level's tabulated quadrupole moment Q of −132 mb (Stone, IAEA, INDC(NDS)-0833, 2021).", "The isomer shift is against CaSnO₃ or SnO₂, from the density at the nucleus by a straight line that is fitted to the measured shifts of 27 sites. How well it ranks similar crystals hasn't been tested.", "Spin–orbit coupling is left out, which can move the gradients at and beside Sn. In our tests it moved some heavy elements' by next to nothing, and Bi's in Bi₂Se₃ by over half.", "The remaining notes are on the crystal's structure and ground state.", "The gap in r²SCAN is typically 20 to 30% too narrow, by our tests."], "values": {"sites": {"Sn": {"isomer_shift_mm_per_s": 4.16, "quadrupole_splitting_mm_per_s": -0.28, "Vzz_1e21_V_per_m2": 3.11, "asymmetry": 0.75, "Vzz_axis": "along a"}}}, "structure": {"cell": {"a": 5.939, "b": 10.338, "c": 10.358}, "sites": [["Al", "8l", 0.0013, 0.2622, 0], ["Sn", "4a", 0, 0, 0.25], ["S", "8k", 0.25, 0.25, 0.1651], ["S", "8l", 0.2312, 0.9141, 0]], "relaxed_in": "r²SCAN", "starting_structure": "a guess, made by putting other elements into another crystal's structure, and relaxing or resizing it with learned potentials"}, "ground_state": {"method": "r²SCAN", "program": "dft", "energy_above_hull_meV_per_atom": 38, "magnetic_order": "none"}, "notes_on_the_results": {"notes": ["By Löwdin's projections, Sn's valence shell holds 1.94 s and 1.38 p electrons, of which the p orbital along the axis of Vzz holds 0.44 electrons, and the two across it 0.47 each on average. These counts move charge from anions to cations, so they compare only between sites with like neighbours, and to about 0.03 electron. In our tests an imbalance of under 0.2 electron followed the gradient poorly. In a few test crystals an s electron was worth about +3.6 mm/s of shift, and a p electron −0.4."]}, "run_times": {"this_property": ["r²SCAN single point with electric field gradients (14 atoms, 120 k-points): 11 s on 4 vCPUs (AMD EPYC).", "r²SCAN single point (14 atoms, 120 k-points): 13 s on 4 vCPUs (AMD EPYC).", "Together these used 96 vCPU-seconds."]}}